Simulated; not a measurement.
{"formula": "ScOsH5", "space_group": "Cmcm", "property": "Mössbauer parameters", "of": {"nucleus": "189Os"}, "method": {"name": "r²SCAN", "program": "dft", "known_error": "These runs use's own PAW data, which differ from the ground state's."}, "notes": ["The parameters are for atoms at rest. Velocities are for the γ ray of 36.2 keV. The coupling is eQVzz, for the ground level's tabulated quadrupole moment Q of +860 mb (Stone, IAEA, INDC(NDS)-0833, 2021).", "The isomer shift is against a source of ¹⁸⁹Ir, from the density at the nucleus by a straight line that is fitted to the measured shifts of 5 sites. So few sites, none of them in an alloy, make the known error itself unsure, and three of them are complex ions, which we calculated in salts of our own choice. We haven't compared this nucleus's calculated couplings with measured ones.", "Spin–orbit coupling is left out, which can move the gradients at and beside Os. In our tests it moved some heavy elements' by next to nothing, and Bi's in Bi₂Se₃ by over half.", "The remaining notes are on the crystal's structure and ground state.", "The gap in r²SCAN is typically 20 to 30% too narrow, by our tests.", "With spin–orbit coupling a gap in r²SCAN is usually too narrow, so it needn't be nearer the real one than the gap without."], "values": {"sites": {"Os": {"isomer_shift_mm_per_s": 0.35, "quadrupole_coupling_mm_per_s": 21.63, "Vzz_1e21_V_per_m2": 30.4, "asymmetry": 0.05, "Vzz_axis": "at 82° to its shortest bond (to H)"}}}, "structure": {"cell": {"a": 4.539, "b": 8.076, "c": 5.889}, "sites": [["Sc", "4c", 0, 0.3231, 0.25], ["Os", "4a", 0, 0, 0], ["H", "4c", 0, 0.8782, 0.25], ["H", "16h", 0.2237, 0.3697, 0.5628]], "relaxed_in": "r²SCAN", "starting_structure": "a guess, made by putting other elements into another crystal's structure, and relaxing or resizing it with learned potentials"}, "ground_state": {"method": "r²SCAN", "program": "dft", "energy_above_hull_meV_per_atom": 0, "magnetic_order": "none"}, "notes_on_the_results": {"notes": ["By Löwdin's projections in the DFT code, Os's d orbitals hold 7.24 electrons, and dxy + dx²−y² − (dxz + dyz)/2 − dz² is +0.05, with z along the axis of Vzz. These counts move charge from anions to cations, so they compare only between sites with like neighbours, and to about 0.03 electron. A positive imbalance makes Vzz more positive, but uneven p orbitals, which aren't counted, often outweigh it."]}, "run_times": {"this_property": ["r²SCAN single point with electric field gradients (14 atoms, 384 k-points): 14 s on 4 vCPUs (Intel Xeon).", "r²SCAN single point (14 atoms, 384 k-points): 14 s on 4 vCPUs (Intel Xeon).", "Together these used 1.9 vCPU-minutes."]}}